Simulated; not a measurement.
{"formula": "Na2CdUS4", "space_group": "P2/m", "property": "refractive index and optical absorption", "method": {"name": "r²SCAN by independent particles, moved to HSE06's gap, without excitons, local fields, phonons or spin–orbit coupling", "program": "dft", "known_error": "We have no test on magnets, and in our tests on 54 other crystals with direct gaps over 1.2 eV, it missed the refractive index measured below the gap by 3% on average."}, "notes": ["Spin–orbit coupling, which is left out, splits a partly filled f shell, and may change the gap and this spectrum markedly.", "The onsets share the error of HSE06's gap. We have no test on such magnets, and in our tests on four magnetic dioxides of actinides HSE06 missed the measured gap by 0.3 eV on average.", "Coordinates of k are in the reciprocal axes of the conventional cell.", "The remaining notes are on the crystal's structure and ground state.", "A partly filled 5f shell has several states in r²SCAN, and a calculation can end in one that is up to 0.1 eV per atom above the lowest, with another gap and another ranking of the magnetic orders.", "The ground state's moments on uranium are the spins alone, without the orbital moments that spin–orbit coupling brings. The real moments on uranium, and their order, may be quite different, or they may vanish.", "r²SCAN puts the filled 5f levels of uranium too high and the empty ones too low, so the real gap may be much wider than r²SCAN's.", "r²SCAN can choose the wrong magnetic order, or give one to a crystal that really has none."], "caution": "Some of these results are doubtful; see the notes after them.", "values": {"refractive_index_at_long_wavelengths": 2.21, "electronic_permittivity": 4.9, "refractive_index_at_589_nm": 2.31, "refractive_index_at_589_nm_by_polarisation": {"at 37° from c": 2.17, "at 17° from a": 2.32, "along b": 2.45}, "birefringence_at_long_wavelengths": 0.195, "birefringence_at_589_nm": 0.272, "abbe_number": null, "onset_of_direct_absorption_at_1_per_μm_eV": 2.94, "onset_above_band_gap_eV": 0.37, "onset_of_direct_absorption_at_10_per_μm_eV": 3.31, "direct_absorption_at_589_nm_per_μm": 0, "efficiency_of_an_ideal_solar_cell_0.5_μm_thick_by_direct_absorption_percent": 5.3}, "structure": {"cell": {"a": 6.707, "b": 4.011, "c": 7.056, "beta": 109.34}, "sites": [["Na", "1a", 0, 0, 0], ["Na", "1e", 0.5, 0.5, 0], ["Cd", "1f", 0, 0.5, 0.5], ["U", "1g", 0.5, 0, 0.5], ["S", "2m", 0.2452, 0, 0.7237], ["S", "2n", 0.2627, 0.5, 0.2654]], "relaxed_in": "r²SCAN", "starting_structure": "a calculated one from the Alexandria database"}, "ground_state": {"method": "r²SCAN", "program": "dft", "energy_above_hull_meV_per_atom": 36, "magnetic_order": "ferromagnetic", "kind_of_order_is_decided_in_this_method": false}, "notes_on_the_results": {"notes": ["Every transition is moved up by 1.94 eV, which makes the least direct gap 2.65 eV, as in HSE06. The band gap in HSE06 is 2.56 eV, and without phonons nothing is absorbed between the two.", "The transition across r²SCAN's least direct gap, at the zone-boundary point k = (0.5, 0, −0.5), is forbidden or nearly so: its Kane energy 2|p|²/m is under 0.01 eV. No transition at that point up to 3.0 eV higher has a mean Kane energy of 1 eV.", "The polarisations' onsets lie close together: their spread, from where one reaches 1 per μm to where all do, is 0.05 eV.", "Up to 10 eV, the mean ε₂, smoothed by 0.1 eV, has peaks of 2.8 at 3.4 eV, 1.6 at 4.5 eV, 6.2 at 6.1 eV and 6.9 at 8.9 eV.", "The mean index rises by 0.0983 from 656 to 486 nm, for an Abbe number of 13.4, which doesn't count, since the crystal absorbs at or near those wavelengths.", "Sunlight (AM1.5G) offers 5.5 mA/cm² above the band gap of 2.56 eV, of which a film 500 nm thick on a mirror, with no reflection at its front, absorbs 2.6 by direct transitions. With only the radiative loss of a perfect absorber with that gap, a film's efficiency would be 5.3%. That is as uncertain as the absorption near the edge.", "The shift exceeds the gap that it corrects, so the strength of the absorption near the edge is uncertain. Where that absorption is strong, the index is uncertain too, even at long wavelengths. In a magnet one shift for all transitions is crude, and those within an ion's own shell, which colour many such crystals, are missing. With uranium, spin–orbit coupling could lower the edge by anything from almost nothing to about 1.2 eV, and no value from this spectrum is corrected for that. If p, d or f levels of uranium form a band edge, spin–orbit coupling mixes them, which can brighten a weak or forbidden transition, though not one that parity forbids. r²SCAN misplaces the f levels of uranium, so the transitions from or to them are unreliable.", "The remaining notes are on the crystal's structure and ground state.", "The magnetic order is undecided, since the lowest states are too close to rank with confidence.", "The magnetic order is in doubt, since the runs that ranked the orders may have filled the orbitals differently."]}, "run_times": {"this_property": ["HSE06 single point with band energies, 2 runs (8 atoms, 45 k-points, bands at 10 k-points, spin-polarised): 5.6 to 6.6 min each on 16 vCPUs (Intel Xeon).", "PBEsol+U single point, 2 runs (8 atoms, 18 k-points, spin-polarised): 9 to 62 s each on 4 vCPUs (Intel Xeon).", "PBEsol+U search for the lowest filling of the orbitals (8 atoms, 18 k-points, spin-polarised, light settings): 2.0 min on 4 vCPUs (Intel Xeon).", "r²SCAN single point with independent-particle optics, 2 runs (8 atoms, 240 k-points, spin-polarised): 63 s (1 k-point for the optics, 25 empty bands) and 2.9 min (47 empty bands, k·p interpolation between the k-points) on 16 vCPUs (Intel Xeon).", "Together these used 4.5 vCPU-hours."]}}